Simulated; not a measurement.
{"step": "MoI4* + Si* → MoI3* + SiI*", "face": "tetragonal MoSi₂(110)", "about": "Part of a network of reactions for the thermal atomic layer deposition of MoSi2 on itself. The slab was cut from the crystal at rev-vdW-DF2's lattice (a = 3.215, c = 7.867 Å), and is 6.8 Å thick, with its lowest 50% of atoms held and Mo and Si outermost. In rev-vdW-DF2 its surface energy is 8% above that of the lowest face that was tried, (112), at chemical potentials midway between those of the film's equilibria with its two neighbouring solids. In rev-vdW-DF2's tests of this slab with Cl, CO and an adatom, a finer k-mesh than the energies' moved an energy of adsorption by up to 0.005 eV (0.2%), a wider cell (where the site was the same) by 0.007 eV (0.3%), and more held layers by 0.04 eV (2.1%), where the percentages are of those energies' mean size. The film is taken to be this form of the crystal, though it may grow in another, or be amorphous.", "method": "Plane-wave PAW DFT in our DFT code. rev-vdW-DF2 made the structures and vibrations, from starts that learned potentials proposed, and r²SCAN+rVV10, optB88-vdW and RPBE are single points on those structures. optB88-vdW is close kin to rev-vdW-DF2, so their agreement shows little, and RPBE has no dispersion, so it binds large fragments too weakly. A star marks what is adsorbed. Each fragment is alone in its cell on a clean face, where a film that grows is crowded and rough. Energies are electronic, with no zero-point energy unless they say so. The slab is Mo28Si56, with its lowest 42 atoms held, in a cell of 1.25 nm² by 25 Å, with a dipole correction. Its k-mesh is 2×2 shifted for structures and 3×3 for energies, which are extrapolated from a Gaussian smearing of 0.2 eV. Each energy had a search for lower electronic states. rev-vdW-DF2's also tested for a magnet, and the other methods have spin only where it found one. Wavenumbers are with the slab held still, so by the reduced mass the stretch of a bond to one of its atoms is too low, by up to about half where that atom is much the lighter. Reactants and products are each at their lowest found, and apart, from runs that aren't among those timed here. For a metal complex that any cycle doses, a whole silane, H2, O2, O3 and N2O, that is only among the forms in which it lands from the gas. Atoms count as bonded within 1.22 times the sum of their covalent radii plus 0.1 Å, and hollows of different stacking aren't told apart.", "search": "The learned potential PET-MAD began 18 scans and 40 guesses with the bonds half made, and refined the lowest, which it also tried at 24 other places. Another learned potential climbed from 32 copies of the lowest tops. DFT tried 3 of the lowest paths, and a lower one may exist. Moves between sites and conformers are taken to be faster than the step. One calculator jumped between all these structures, which is the likely cause of any warning on its trajectory's energy.", "known_errors": ["Against 15 barriers of small molecules on Ru, Rh, Ir and NiAl, derived from measurements (three are those of functionals that match molecular beams, one of them RPBE), the mean absolute error was 0.41 eV (46% of the mean size) in rev-vdW-DF2, 0.50 (55%) in r²SCAN+rVV10, 0.35 (39%) in optB88-vdW and 0.16 (18%) in RPBE. On average rev-vdW-DF2 put the 7 from the gas 0.56 eV (77%) too low, the 5 splittings on the surface 0.29 eV (31%) too low and the 3 recombinations 0.28 eV (22%) too high. In rev-vdW-DF2, 29 differences between them of over 0.2 eV (0.87 on average) were 58% off, and 86% had the right sign. So rev-vdW-DF2 missed our pass mark (0.2 eV and 25%, with differences under 50% off and 85% right in sign). RPBE met it. Trends between faces are barely tested. No measured case had a halogen, a precursor or a large ligand, or was on Mo or a silicide.", "In all 26 whole reactions that were checked against tabulated enthalpies (of metal halides, carbonyls and RuO₄), all four methods put the way from the gaseous precursor to the film too far uphill, by a mean 1.6 to 1.9 eV a molecule (47% to 57% of the mean size). Their spread doesn't show this error, and how it's shared among the steps is unknown.", "A random 162 steps were searched again on PET-MAD alone, about three times as hard and from another seed. In rev-vdW-DF2 its top was over 0.1 eV lower (about 14% of a typical barrier) in 24, and that much higher in 11. Only 10 of the lower ones were converged saddles that lead to the products, and those were at most 0.5 eV lower.", "As a test of the program alone, VASP made r²SCAN+rVV10 single points on the same structures for 1099 steps of smaller fragments without spin. Its barriers differed from our DFT code's by a mean 0.004 eV (0.6% of their mean size), and by at most 0.03."], "outcome": "The top is a saddle that was converged on DFT's forces, with a negative curvature along its mode. DFT relaxations from its two sides gave the structures before and after it. Those could stop at 0.05 eV/Å, so either may be a shelf and no true minimum.", "top_above_the_reactants_eV": {"r²SCAN+rVV10": 1.2, "optB88-vdW": 1.17, "RPBE": 1.0}, "reaction_energy_eV": {"rev-vdW-DF2": 0.68, "r²SCAN+rVV10": 0.93, "optB88-vdW": 0.66, "RPBE": 0.51, "range": "0.42 eV, 60% of their mean size (0.27 eV without RPBE)", "signs": "agree"}, "rates": {"about": "By transition-state theory, at kT/h over the highest in free energy of the top and the two sides, with no tunnelling, diffusion or count of equivalent paths. Where two fragments meet, a constant is per site, and is to be multiplied by both coverages. The adsorbate's atoms vibrate harmonically on a rigid slab, with imaginary modes and those under 50 cm⁻¹ raised to that, which understates the entropy of what is loosely bound.", "°C": [200, 300, 400], "forward": {"rev-vdW-DF2_zero_point_change_to_the_top_eV": -0.01, "rev-vdW-DF2_prefactor_over_the_top_at_300_°C_per_s": "6.0e+12", "log10_rate_constant_per_s": {"rev-vdW-DF2": [-0.1, 2.2, 3.8], "r²SCAN+rVV10": [0.0, 2.2, 3.8], "optB88-vdW": [0.3, 2.5, 4.1], "RPBE": [2.2, 4.1, 5.4], "range": [2.3, 1.9, 1.6], "range_without_RPBE": [0.4, 0.3, 0.3]}}, "backward": {"rev-vdW-DF2_zero_point_change_to_the_top_eV": 0.0, "rev-vdW-DF2_prefactor_over_the_top_at_300_°C_per_s": "1.6e+12", "log10_rate_constant_per_s": {"rev-vdW-DF2": [6.6, 7.6, 8.2], "r²SCAN+rVV10": [9.3, 9.8, 10.1], "optB88-vdW": [6.7, 7.7, 8.3], "RPBE": [7.1, 8.0, 8.6], "range": [2.7, 2.2, 1.9], "range_without_RPBE": [2.7, 2.2, 1.9]}}}, "in_rev-vdW-DF2": {"apart": {"MoI4*": "Mo to 2 Mo and 2 Si; I to 1 Mo and 1 Si (×2); I to 1 Mo (×2)", "Si*": "Si to 2 Mo and 2 Si", "MoI3*": "Mo to 3 Mo and 4 Si; I to 1 Mo (×3)", "SiI*": "Si to 2 Mo and 2 Si; I to 1 Mo"}, "along_the_path": {"before": {"eV_against_the_top_on_the_structures_mesh": -0.81, "parting_Mo1–I4_Å": 2.85, "forming_I4–Si6_Å": 3.62, "bonded": "Mo to 2 Mo and 2 Si; I to 1 Mo (×2); I to 1 Mo and 1 Si (×2); Si to 2 Mo and 2 Si"}, "top": {"eV_against_the_top_on_the_structures_mesh": 0.0, "parting_Mo1–I4_Å": 5.26, "forming_I4–Si6_Å": 2.5, "bonded": "Mo to 2 Mo and 2 Si; I to 1 Mo (×3); Si to 2 Mo and 2 Si"}, "after": {"eV_against_the_top_on_the_structures_mesh": -0.07, "parting_Mo1–I4_Å": 6.47, "forming_I4–Si6_Å": 2.47, "bonded": "Mo to 2 Mo and 2 Si; I to 1 Mo (×2); I to 1 Mo and 1 Si; Si to 2 Mo and 2 Si"}}, "at_the_top": {"bonds_to_the_slab_Å": {"Mo1–Si(s)": [2.38, 2.44], "Mo1–Mo(s)": [2.84, 3.16], "I2–Mo(s)": [2.85], "I3–Mo(s)": [2.91], "I5–Mo(s)": [2.92], "Si6–Si(s)": [2.29, 2.29], "Si6–Mo(s)": [2.67, 3.01]}, "own_bonds_Å": {"Mo1–I2": 2.73, "Mo1–I3": 2.72, "Mo1–I5": 2.94, "I4–Si6": 2.5}, "bader_charge_e": -0.8, "bader_charges_e": {"Mo1": 0.49, "I2": -0.36, "I3": -0.38, "I4": -0.41, "I5": -0.34, "Si6": 0.2}, "work_function_eV": {"clean": 4.45, "with_it": 4.76}, "d_band_centre_of_the_bonded_atoms_when_clean_eV": -0.11, "moment_of_the_cell_μB": 1.06, "largest_move_of_a_slab_atom_Å": 0.22, "wavenumbers_cm-1": "27i 20 21 33 41 53 68 75 82 93 95 122 141 183 202 218 283 419", "structure_Å": "Mo1 0.00 0.00 1.91; I2 -2.27 -1.23 2.81; I3 2.51 0.49 2.84; I4 0.95 -4.87 3.64; I5 -1.09 2.63 2.64; Si6 0.67 -6.41 1.69; Si(s) -0.56 1.15 -0.09; Si(s) 0.30 -1.63 0.12; Mo(s) -2.30 -0.96 -0.03; Mo(s) 2.00 0.54 -0.03; Mo(s) -1.39 3.52 -0.12; Si(s) 2.16 -6.40 -0.05; Si(s) -0.72 -5.86 -0.05; Mo(s) 0.27 -8.42 -0.02; Mo(s) 1.14 -4.00 -0.05"}}, "run_times": ["a search for a fragment's poses with the learned potential PET-MAD (89 atoms): 1,150 s on 16 vCPUs (Intel Xeon).", "a search for a step's saddles with the learned potential PET-MAD (90 atoms): 1,230 s on 16 vCPUs (AMD EPYC).", "rev-vdW-DF2 search for a saddle and its ends in our DFT code, with the learned potential PET-MAD choosing the steps, 2 runs (90 atoms): 1,351 to 2,325 s each on 16 vCPUs (Intel Xeon).", "rev-vdW-DF2 relaxation of a slab in our DFT code (84 atoms): 23 s on 16 vCPUs (AMD EPYC).", "rev-vdW-DF2 single point on a slab in our DFT code, with a search for lower electronic states, 3 runs (84 to 90 atoms): 23 to 313 s each on 16 vCPUs (AMD EPYC).", "r²SCAN+rVV10 single point on a slab in our DFT code, with a search for lower electronic states, 2 runs (84 to 90 atoms): 89 to 260 s each on 16 vCPUs (AMD EPYC).", "optB88-vdW single point on a slab in our DFT code, with a search for lower electronic states, 2 runs (84 to 90 atoms): 34 to 484 s each on 16 vCPUs (AMD EPYC, Intel Xeon).", "RPBE single point on a slab in our DFT code, with a search for lower electronic states, 2 runs (84 to 90 atoms): 37 to 179 s each on 16 vCPUs (AMD EPYC).", "searches for saddles and their ends with a learned potential, and not DFT (90 atoms): 22 s on one shared H100.", "rev-vdW-DF2 force constants of an adsorbate by finite differences in our DFT code (90 atoms): 818 s on 16 vCPUs (AMD EPYC)."]}